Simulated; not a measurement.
{"formula": "La3CoPt", "space_group": "P2_1/c", "property": "electric field gradients and quadrupole couplings", "method": {"name": "r²SCAN", "program": "dft", "known_error": "These runs use's own PAW data, which differ from the ground state's."}, "notes": ["The gradients are for atoms at rest. Vzz is the tensor's principal value of largest size. A coupling is the size of eQVzz/h, for the isotope's tabulated quadrupole moment Q (Stone, IAEA, INDC(NDS)-0833, 2021). A site's number counts its element's sites in the structure's order.", "Spin–orbit coupling is left out, which can move the gradients at and beside Pt. In our tests it moved some heavy elements' by next to nothing, and Bi's in Bi₂Se₃ by over half.", "At La1, La2, La3 and Co, a coarser mesh of k-points may change the gradient by up to a quarter, or by 0.04 × 10²¹ V/m² where it is small.", "We haven't compared a gradient at Pt with measurement, so the known error doesn't cover it.", "The remaining notes are on the crystal's structure and ground state.", "r²SCAN puts the magnetic metals Cr, Fe and Co too low in energy beside many of their compounds, so one that has been made can seem unstable, most of all where that element is among its competing phases."], "caution": "Some of these results are doubtful; see the notes after them.", "values": {"sites": {"La1": {"Vzz_1e21_V_per_m2": -8.49, "asymmetry": 0.87, "isotope": "139La", "quadrupole_coupling_size_MHz": 42.3, "highest_NQR_line_MHz": 8.33}, "La2": {"Vzz_1e21_V_per_m2": -6.18, "asymmetry": 0.51, "isotope": "139La", "quadrupole_coupling_size_MHz": 30.8, "highest_NQR_line_MHz": 6.42}, "La3": {"Vzz_1e21_V_per_m2": 15.5, "asymmetry": 0.24, "isotope": "139La", "quadrupole_coupling_size_MHz": 77.2, "highest_NQR_line_MHz": 16.4}, "Co": {"Vzz_1e21_V_per_m2": 7.49, "asymmetry": 0.81, "isotope": "59Co", "quadrupole_coupling_size_MHz": 76.0, "highest_NQR_line_MHz": 15.2}, "Pt": {"Vzz_1e21_V_per_m2": -24.8, "asymmetry": 0.94, "Vzz_axis": "at 35° to its shortest bond (to Co)"}}}, "structure": {"cell": {"a": 7.361, "b": 7.195, "c": 11.28, "beta": 118.33}, "sites": [["La", "4e", 0.0906, 0.1844, 0.2437], ["La", "4e", 0.2981, 0.5269, 0.0763], ["La", "4e", 0.3281, 0.0151, 0.0544], ["Co", "4e", 0.0128, 0.1901, 0.9532], ["Pt", "4e", 0.322, 0.694, 0.8151]], "relaxed_in": "r²SCAN", "starting_structure": "a calculated one from the Alexandria database"}, "ground_state": {"method": "r²SCAN", "program": "dft", "energy_above_hull_meV_per_atom": 95, "magnetic_order": "none"}, "notes_on_the_results": {"notes": ["By Löwdin's projections in the DFT code, Pt's d orbitals hold 8.96 electrons, and dxy + dx²−y² − (dxz + dyz)/2 − dz² is −0.02, with z along the axis of Vzz. These counts move charge from anions to cations, so they compare only between sites with like neighbours, and to about 0.03 electron. A positive imbalance makes Vzz more positive, but uneven p orbitals, which aren't counted, often outweigh it.", "The gradient at Pt is what is left of large parts that cancel.", "Where the asymmetry is near 1, Vzz's sign and axis say little."]}, "run_times": {"this_property": ["r²SCAN single point with electric field gradients (20 atoms, 350 k-points): 2.1 min on 16 vCPUs (Intel Xeon).", "r²SCAN single point with electric field gradients on a coarser k-mesh as a check (20 atoms, 200 k-points): 2.2 min on 4 vCPUs (Intel Xeon).", "r²SCAN single point (20 atoms, 200 k-points): 88 s on 16 vCPUs (Intel Xeon).", "Together these used 65 vCPU-minutes."]}}